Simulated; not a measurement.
{"formula": "AgCuAl2O4", "space_group": "P-6m2", "property": "point defect", "of": {"defect": "Si on Al's site"}, "method": {"name": "r²SCAN supercell at one k-point, searched from several starting structures in PBEsol, relaxed in VASP, given its energies by single points in our DFT code, corrected for its size, and set against HSE06's band edges", "program": "VASP 6.6.1 for the supercells' structures, with our DFT code for their energies, our DFT code for the band edges and the permittivity, and pydefect 0.10.1 for the correction", "known_error": "Twenty donors' levels were 0.15 eV from measured ones on average, but the seven deeper than 0.1 eV were 0.4 off and the worst 1.4; formation energies were 0.5 eV off for Schottky and Frenkel pairs, nearly all in halides, and a like calculation of neutral oxygen vacancies was 0.8 eV off. All those tests but the oxygen vacancies' had VASP's energies for the supercells, and not our DFT code's. The cells weren't relaxed again in our DFT code, which would usually change the energies only slightly."}, "notes": ["Charges from +1 to −1 were calculated, in a supercell of 96 atoms whose images lie 9.9 Å apart. There, at one mean-value k-point, away from Γ, VASP relaxed eight defect structures with PBEsol, and then, with r²SCAN, the best at each charge that the defect held. A relaxation stops, often at its first step in the second functional, once it is predicted to gain under 4 meV more in the first or 8 meV in the second, and that gain is counted. One that runs out of steps may have up to 50 meV left. The size correction (after Kumagai and Oba) uses a static permittivity of 7.4 to 10.7 by axis.", "O₂ is taken as no richer than at 1000 K and 1 bar, and all else is at 0 K.", "Only the nearest neighbours are listed, so longer bonds may be left out.", "The remaining notes are on the crystal's structure and ground state.", "r²SCAN binds monovalent Cu in oxides too weakly against divalent Cu and the metal, by about 0.1 eV for each Cu atom in our test against measurement. So it makes Cu₂O unstable against CuO and Cu, though the real one is stable.", "r²SCAN puts Cu's and Ag's filled d levels too high, so such a compound's gap is typically 0.8 to 1.5 eV too narrow, and can close."], "caution": "Some of these results are doubtful; see the notes after them.", "structure": {"cell": {"a": 2.864, "c": 11.775}, "sites": [["Ag", "1a", 0, 0, 0], ["Cu", "1d", "1/3", "2/3", 0.5], ["Al", "2i", "2/3", "1/3", 0.2606], ["O", "2g", 0, 0, 0.1794], ["O", "2h", "1/3", "2/3", 0.3421]], "relaxed_in": "r²SCAN", "starting_structure": "a calculated one from the Open Quantum Materials Database"}, "values": {"host_band_gap_eV": 2.34, "stable_charges": [1, 0], "further_charges_may_be_stable": true, "transition_levels": [{"charges": "+1/0", "above_valence_band_eV": null, "below_conduction_band_eV": null}], "formation_energy_with_fermi_level_at_valence_band_top_eV": {"+1": 0.52, "0": null}, "formation_energy_with_fermi_level_in_mid_gap_eV": 1.69, "growth_for_these_energies": {"favours_the_defect": "most", "chemical_potentials_from_elements_at_0_K_eV": {"Si": -6.46, "Al": -6.28}, "in_equilibrium_with": ["the phases into which the crystal would decompose, in its place", "elemental Ag", "solid CuO from the Materials Project", "solid CuAlO₂ from the Materials Project", "solid Al₂SiO₅ from the Materials Project"]}}, "ground_state": {"method": "r²SCAN", "program": "our DFT code", "energy_above_hull_meV_per_atom": 27, "magnetic_order": "none"}, "notes_on_the_results": {"notes": ["Aligned by the mean electrostatic potential, HSE06's valence-band top lies 0.83 eV below r²SCAN's, and its conduction-band bottom 0.20 eV above r²SCAN's, whose gap is 1.31 eV with the supercell's settings. Unless it is said below, a deep level stays put while those edges move, so its depth changes by that edge's shift.", "The formation energies and levels are from single points in our DFT code with r²SCAN, at the same k-point, on the structures that VASP relaxed: the perfect cell's and the defect's at a charge of +1. The elements' energies are our DFT code's too, as the chemical potentials are. The structures, the spins, the orbitals that decide which states count, the trapped electron's binding and the band masses are VASP's. So are r²SCAN's own gap and band edges above.", "The level (+1/0) isn't settled: at a charge of 0, the search for a trapped electron found only one that has at most a quarter of its orbital on any one atom, and whose depth this method can't give. Such a carrier can still be a small polaron that one atom shares with its neighbours. By r²SCAN or r²SCAN+rVV10, with the self-interaction taken out, most that we examined had over two thirds of their orbital on seven atoms. It isn't known whether the defect can turn negative.", "At a charge of +1, it has 6 O at 1.81 Å, where Al had 6 O at 1.91 Å.", "These energies put the crystal 27 meV per atom above its competing phases of other formulas, which is within the functional's error, so it is taken as level with them, which narrows the chemical potentials' range or fixes them.", "At a charge of −1 the extra electrons spread widely from each of the search's usual starting structures that settled in PBEsol, whose conduction band lies too low. So four distorted starting structures were relaxed again at a k-point where that band lies 0.32 eV higher. None gave a settled structure with those electrons localised in the gap. A DX centre isn't ruled out.", "These further numbers aren't settled. At a charge of 0 the search for a trapped electron found one that is bound by 0.45 eV, but only 20% of it lies on its leading atom. The distortion that traps the electron costs 0.55 eV, so that its light would peak at 1.34 eV.", "These numbers aren't settled, and are only for information. With the Fermi level at the valence-band top, the formation energy came out at 2.74 eV or less at a charge of 0. A bound isn't a run's energy, but that of the next charge with a weakly bound carrier added."]}, "run_times": {"this_property": ["Our DFT code, r²SCAN single point, 3 runs: from 7 s (8 atoms, 128 k-points) to 2.9 min (96 atoms, 1 k-point, charged cell) on 4 vCPUs, summing to 5.7 min.", "Our DFT code, HSE06 single point with band energies (8 atoms, 300 k-points, bands at 4 k-points): 55 s on 16 vCPUs (AMD EPYC).", "Our DFT code, r²SCAN single point with band energies (8 atoms, 300 k-points, bands at 4 k-points): 6 s on 4 vCPUs (AMD EPYC).", "Our DFT code, r²SCAN DFPT Γ-point phonons, permittivity and Born charges with their ground state (8 atoms, 300 k-points, further k-points of its own for the field's response): 18 s on 16 vCPUs (AMD EPYC).", "pydefect, finite-size charge corrections, 10 runs: 2 to 3 s each on 4 vCPUs (AMD EPYC), summing to 26 s.", "Its runs, timed or not, include those on the perfect crystal, and any on an element, but not those behind its hull of competing phases."]}}